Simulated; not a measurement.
{"material": "amorphous SiO₂/largely crystalline HfO₂ with an oxide layer of 50% Ba and 50% W", "family": "dipole layers between amorphous silica and largely crystalline hafnia", "design": {"dopant": "Ba", "codopant": "W", "share": 50}, "added_cations_1e14_per_cm2": {"Ba": 3.63, "W": 3.63}, "method": "Learned potentials made this structure. NEP89 quenched the two films, and PET-MAD relaxed them, and then, with every mass set to 25 u, melted the middle of the stack at 5000 K, held it at 3200 K for 4.5 ps, cooled it to 1400 K in 9 ps and then to 100 K, and relaxed it. r²SCAN at 500 eV (PAW, Γ point, dipole correction) then relaxed it for up to 12 steps, towards 0.12 eV/Å. Atoms tagged 0 stayed where the potentials put them, and those tagged 2 moved as one body. The undoped stacks' and crystalline oxides' values were calculated beforehand in the DFT code, with the same PAW files. A threshold shift is the vacuum step of a blank, which is the same stack with a layer of HfO₂, less this stack's.", "check_against_measurements": "This method missed its check: for six elements, differences between mean shifts were 0.32 V off, where 0.25 was allowed and predicting no change gives 0.44. That supports a large change's direction, and not its size. The other quantities are unchecked. No measured shift was compared for Ba. No measured shift was compared for W.", "limits": "There is no silicon channel, gate metal or fixed charge, and the layer was put at the interface by hand. The potentials have no explicit long-range electrostatics. PET-MAD's energies favour large dipoles more than r²SCAN's do, so it probably exaggerates differences between layers. The slab's free faces can set its gap. The melt's height is fixed by an assumed volume for each oxide, which the added thickness mostly repeats.", "note": "This is one small glass. Its step scatters from glass to glass by 0.6 to 1.2 V, depending on the layer, so only the mean of many is a prediction. A state's shares are as the DFT code divides it among the atoms, and another division would give other shares.", "zero_of_the_shifts": "The blank only adds HfO₂ to HfO₂, which should shift nothing, yet its vacuum step lies 0.26 ± 0.05 V from that of the stack with no layer, for an unknown cause. So the zero of these shifts is unsure by about that much, and those from the blank were mostly more negative than the measured ones.", "threshold_shift_of_all_cells_V": {"mean": -0.804, "standard_error": 0.086, "cells": 128, "mean_from_the_stack_with_no_layer": -0.54}, "r2SCAN": {"vacuum_step_hafnia_less_silica_eV": -0.471, "slab_gap_eV": 3.2, "highest_filled_state_shares": {"O": 0.95, "Si": 0.0, "Hf": 0.05, "Ba": 0.0, "W": 0.0}, "lowest_empty_state_shares": {"O": 0.38, "Si": 0.0, "Hf": 0.07, "Ba": 0.0, "W": 0.55}, "threshold_shift_V": -1.121, "largest_force_left_eV_per_angstrom": 0.091, "dopants": {"Ba": {"effective_coordination_number": 6.93, "oxygen_bond_angstrom": 2.767, "share_of_its_oxygens_on_Si": 0.04, "share_of_its_oxygens_on_Hf": 0.65}, "W": {"effective_coordination_number": 4.44, "oxygen_bond_angstrom": 1.825, "share_of_its_oxygens_on_Si": 0.05, "share_of_its_oxygens_on_Hf": 0.53}}, "Si_O_Si_bridges": 47, "oxygens_on_one_Si": 2, "O_O_bonds": 0}, "structure_from_the_learned_potentials": {"cell_angstrom": [10.5, 10.5, 30.0], "elements": "O O O Si O O Si O O Si Si Si O O Si Si O Si O Si O Si Si Si O O Si O Si O O O Si Si O O Si O O Si O O Si O O O O O O O O O O Si O Si Si O O Si O O O O O O O O Si O O O O O O O Hf Hf Hf Hf Hf Hf O Hf O Hf O O O O Hf O Hf O O O Hf O O Hf O O O O O O Hf Hf O O O O Hf Hf O O O O O O O O O O Hf O O O O O Hf Hf Hf Hf O Hf O Hf O O O O O Hf O Ba O O O O Ba O Ba O W O O W W O Ba O W O O O O O", "tags": "100100001000001110111101111100100010100001000010111100110001100001110101211222212111111212221122221122111111212121212111212221212211222212121221111111111111111111111111", "positions_angstrom": [[1.326, 10.271, 12.679], [1.394, 6.51, 7.32], [8.62, 4.161, 5.062], [0.608, 6.545, 10.797], [8.257, 10.079, 8.602], [5.277, 7.773, 5.534], [3.845, 8.242, 6.102], [9.301, 0.424, 6.5], [4.964, 8.326, 10.102], [4.896, 7.31, 8.812], [1.675, 0.043, 8.688], [8.517, 4.153, 8.19], [9.757, 8.275, 7.234], [2.667, 0.768, 7.651], [8.43, 10.026, 10.209], [7.091, 2.304, 10.93], [5.759, 2.261, 11.862], [6.628, 7.547, 6.388], [4.368, 5.905, 9.478], [2.903, 0.093, 13.007], [4.077, 2.072, 9.835], [7.477, 7.699, 11.955], [4.367, 3.67, 6.105], [4.641, 8.182, 11.705], [9.949, 9.966, 10.745], [10.0, 5.561, 11.504], [8.511, 4.997, 11.091], [0.98, 7.961, 11.54], [2.022, 5.938, 5.937], [6.277, 7.185, 7.955], [7.765, 8.614, 10.669], [3.202, 4.806, 5.97], [3.911, 0.792, 6.64], [8.727, 9.536, 7.151], [6.542, 2.64, 9.418], [3.847, 7.892, 7.706], [0.911, 9.589, 11.286], [3.892, 2.138, 5.682], [4.679, 3.568, 7.694], [0.535, 7.675, 8.04], [0.061, 2.708, 6.231], [8.13, 3.456, 11.458], [7.195, 4.681, 5.732], [7.486, 8.92, 6.32], [1.434, 8.998, 8.284], [0.747, 5.16, 5.22], [6.121, 0.546, 15.434], [3.81, 9.864, 5.859], [10.472, 7.033, 9.402], [7.761, 0.828, 10.901], [6.04, 8.117, 12.558], [3.292, 1.528, 12.335], [7.202, 4.192, 7.27], [10.064, 4.243, 5.882], [7.483, 6.096, 11.722], [3.54, 5.559, 10.858], [5.148, 2.332, 8.623], [7.341, 6.294, 5.671], [0.371, 0.977, 8.487], [4.202, 2.49, 11.414], [1.977, 10.322, 10.262], [2.702, 7.331, 5.348], [9.688, 4.899, 7.333], [8.979, 2.593, 8.307], [5.714, 4.137, 5.254], [1.945, 5.67, 10.594], [3.852, 4.09, 11.456], [8.337, 5.034, 9.501], [9.943, 1.676, 7.355], [3.914, 6.742, 11.918], [5.21, 1.019, 7.636], [3.824, 9.418, 12.313], [10.031, 0.894, 24.938], [8.537, 9.833, 19.282], [10.052, 1.906, 21.038], [1.282, 3.287, 22.922], [3.034, 4.704, 23.403], [1.281, 2.042, 24.51], [8.287, 7.286, 24.513], [3.069, 5.755, 19.616], [6.534, 4.705, 23.402], [10.058, 5.711, 19.575], [3.042, 1.89, 21.074], [8.344, 8.622, 20.812], [8.202, 4.605, 19.285], [1.183, 6.711, 17.086], [4.578, 9.563, 19.089], [8.293, 8.536, 22.93], [4.487, 1.886, 19.036], [1.283, 5.815, 23.123], [10.034, 9.95, 23.416], [1.285, 8.536, 22.93], [10.208, 0.469, 19.541], [9.989, 7.256, 20.826], [10.037, 8.583, 24.892], [3.033, 8.584, 24.886], [8.283, 2.039, 24.508], [3.031, 3.337, 24.878], [10.415, 0.35, 17.422], [1.342, 3.037, 20.818], [10.032, 3.335, 24.883], [4.782, 0.566, 23.119], [10.105, 9.729, 21.318], [6.684, 2.041, 20.632], [6.493, 4.547, 21.197], [2.978, 7.215, 21.04], [4.694, 8.527, 20.781], [1.498, 10.396, 16.114], [4.785, 5.819, 23.115], [10.392, 6.736, 15.139], [6.53, 3.336, 24.874], [2.958, 0.35, 17.331], [3.031, 9.953, 23.412], [3.065, 0.499, 19.435], [3.038, 6.142, 24.931], [6.499, 9.406, 21.283], [8.285, 0.562, 23.124], [9.972, 4.452, 21.285], [9.792, 6.447, 17.752], [3.064, 9.736, 21.257], [3.032, 0.896, 24.934], [1.377, 1.849, 19.111], [1.28, 0.564, 23.125], [4.78, 3.292, 22.919], [6.532, 9.953, 23.411], [7.426, 6.999, 20.049], [6.534, 6.142, 24.93], [1.33, 9.729, 19.378], [8.288, 3.287, 22.922], [8.285, 5.815, 23.119], [8.366, 3.094, 20.758], [4.828, 2.97, 20.737], [4.781, 2.042, 24.504], [4.786, 7.288, 24.509], [10.033, 6.14, 24.935], [10.034, 4.702, 23.407], [0.119, 4.005, 17.075], [1.284, 7.287, 24.514], [1.281, 4.577, 19.484], [6.536, 8.584, 24.883], [3.106, 4.434, 21.232], [4.784, 8.541, 22.927], [6.53, 0.896, 24.932], [1.29, 8.348, 20.805], [2.976, 10.438, 14.602], [4.612, 9.002, 16.269], [4.824, 4.445, 19.254], [1.385, 7.046, 19.115], [1.884, 8.391, 16.421], [6.478, 5.844, 17.664], [3.227, 3.166, 16.988], [4.328, 2.764, 14.644], [8.206, 4.924, 16.041], [8.746, 2.284, 15.991], [5.981, 2.344, 15.082], [4.968, 6.83, 19.671], [1.058, 1.896, 15.828], [9.323, 8.112, 14.734], [10.139, 2.272, 17.013], [8.697, 8.036, 13.0], [6.703, 0.844, 18.232], [9.106, 2.141, 18.71], [6.439, 5.587, 19.391], [7.892, 7.958, 15.702], [7.12, 3.309, 14.138], [2.861, 5.727, 17.481], [10.184, 9.606, 15.027], [6.086, 3.056, 16.72]]}, "structure_after_r2SCAN": {"cell_angstrom": [10.5, 10.5, 30.0], "elements": "O O O Si O O Si O O Si Si Si O O Si Si O Si O Si O Si Si Si O O Si O Si O O O Si Si O O Si O O Si O O Si O O O O O O O O O O Si O Si Si O O Si O O O O O O O O Si O O O O O O O Hf Hf Hf Hf Hf Hf O Hf O Hf O O O O Hf O Hf O O O Hf O O Hf O O O O O O Hf Hf O O O O Hf Hf O O O O O O O O O O Hf O O O O O Hf Hf Hf Hf O Hf O Hf O O O O O Hf O Ba O O O O Ba O Ba O W O O W W O Ba O W O O O O O", "tags": "100100001000001110111101111100100010100001000010111100110001100001110101211222212111111212221122221122111111212121212111212221212211222212121221111111111111111111111111", "positions_angstrom": [[1.378, 10.288, 12.672], [1.394, 6.51, 7.32], [8.62, 4.161, 5.062], [0.626, 6.563, 10.797], [8.257, 10.079, 8.602], [5.277, 7.773, 5.534], [3.845, 8.242, 6.102], [9.301, 0.424, 6.5], [4.965, 8.343, 10.094], [4.896, 7.31, 8.812], [1.675, 0.043, 8.688], [8.517, 4.153, 8.19], [9.757, 8.275, 7.234], [2.667, 0.768, 7.651], [8.459, 10.049, 10.212], [7.11, 2.326, 10.914], [5.791, 2.312, 11.861], [6.628, 7.547, 6.388], [4.382, 5.913, 9.487], [2.942, 0.146, 13.024], [4.093, 2.098, 9.845], [7.543, 7.754, 12.005], [4.367, 3.67, 6.105], [4.674, 8.222, 11.71], [9.986, 10.015, 10.735], [10.025, 5.57, 11.494], [8.528, 5.029, 11.09], [0.992, 7.989, 11.519], [2.022, 5.938, 5.937], [6.277, 7.185, 7.955], [7.826, 8.637, 10.695], [3.202, 4.806, 5.97], [3.911, 0.792, 6.64], [8.727, 9.536, 7.151], [6.551, 2.643, 9.401], [3.847, 7.892, 7.706], [0.943, 9.618, 11.281], [3.892, 2.138, 5.682], [4.679, 3.568, 7.694], [0.535, 7.675, 8.04], [0.061, 2.708, 6.231], [8.148, 3.481, 11.434], [7.195, 4.681, 5.732], [7.486, 8.92, 6.32], [1.434, 8.998, 8.284], [0.747, 5.16, 5.22], [6.266, 0.936, 15.538], [3.81, 9.864, 5.859], [10.482, 7.023, 9.395], [7.775, 0.848, 10.893], [6.079, 8.162, 12.551], [3.32, 1.578, 12.341], [7.202, 4.192, 7.27], [10.064, 4.243, 5.882], [7.536, 6.155, 11.729], [3.564, 5.592, 10.877], [5.148, 2.332, 8.623], [7.341, 6.294, 5.671], [0.371, 0.977, 8.487], [4.231, 2.53, 11.421], [2.01, 10.336, 10.251], [2.702, 7.331, 5.348], [9.688, 4.899, 7.333], [8.979, 2.593, 8.307], [5.714, 4.137, 5.254], [1.972, 5.703, 10.604], [3.875, 4.124, 11.469], [8.336, 5.048, 9.494], [9.943, 1.676, 7.355], [3.947, 6.779, 11.93], [5.21, 1.019, 7.636], [3.861, 9.459, 12.333], [10.243, 1.315, 25.036], [8.732, 10.245, 19.38], [10.256, 2.32, 21.137], [1.494, 3.708, 23.021], [3.247, 5.125, 23.502], [1.494, 2.463, 24.608], [8.5, 7.707, 24.612], [3.282, 6.188, 19.726], [6.746, 5.126, 23.501], [10.249, 6.144, 19.706], [3.23, 2.313, 21.16], [8.548, 9.039, 20.917], [8.386, 4.986, 19.371], [1.354, 7.082, 17.204], [4.753, 9.977, 19.164], [8.505, 8.957, 23.029], [4.669, 2.314, 19.119], [1.496, 6.236, 23.221], [10.247, 10.372, 23.514], [1.498, 8.957, 23.028], [10.398, 0.872, 19.643], [10.208, 7.686, 20.953], [10.25, 9.004, 24.991], [3.245, 9.006, 24.984], [8.495, 2.46, 24.606], [3.244, 3.758, 24.977], [10.576, 0.728, 17.512], [1.536, 3.461, 20.909], [10.244, 3.756, 24.982], [4.995, 0.987, 23.218], [10.311, 10.158, 21.41], [6.874, 2.468, 20.723], [6.702, 4.972, 21.297], [3.185, 7.654, 21.127], [4.893, 8.971, 20.888], [1.63, 10.759, 16.204], [4.997, 6.24, 23.213], [10.573, 7.11, 15.229], [6.743, 3.757, 24.972], [3.117, 0.758, 17.376], [3.244, 10.374, 23.511], [3.25, 0.925, 19.516], [3.25, 6.563, 25.03], [6.707, 9.819, 21.37], [8.498, 0.984, 23.222], [10.167, 4.865, 21.373], [9.967, 6.808, 17.859], [3.273, 10.176, 21.348], [3.245, 1.317, 25.033], [1.561, 2.274, 19.187], [1.493, 0.985, 23.224], [4.993, 3.713, 23.018], [6.745, 10.374, 23.51], [7.711, 7.388, 20.128], [6.747, 6.563, 25.029], [1.531, 10.151, 19.472], [8.501, 3.708, 23.02], [8.498, 6.236, 23.218], [8.568, 3.493, 20.865], [5.015, 3.392, 20.832], [4.994, 2.463, 24.602], [4.998, 7.71, 24.608], [10.246, 6.562, 25.034], [10.247, 5.123, 23.506], [0.297, 4.372, 17.155], [1.497, 7.708, 24.613], [1.483, 5.004, 19.576], [6.748, 9.005, 24.982], [3.313, 4.86, 21.32], [4.996, 8.962, 23.026], [6.743, 1.317, 25.031], [1.494, 8.777, 20.905], [3.022, 10.605, 14.619], [4.718, 9.334, 16.489], [5.036, 4.87, 19.352], [1.568, 7.457, 19.223], [2.014, 8.782, 16.574], [6.658, 6.275, 17.782], [3.361, 3.584, 17.076], [4.423, 3.071, 14.704], [8.358, 5.301, 16.188], [8.874, 2.669, 16.107], [6.089, 2.717, 15.159], [5.217, 7.25, 19.843], [1.183, 2.255, 15.88], [9.464, 8.432, 14.781], [10.299, 2.647, 17.097], [8.716, 8.129, 13.088], [6.9, 1.271, 18.316], [9.291, 2.54, 18.805], [6.661, 5.995, 19.511], [8.103, 8.296, 15.845], [7.218, 3.66, 14.178], [3.079, 6.168, 17.58], [10.308, 9.948, 15.038], [6.193, 3.476, 16.776]]}, "run_times": ["melt and quench of 2 cells with the learned potential PET-MAD, 64 runs (168 atoms): 2,217 to 6,016 s each on 4 vCPUs (AMD EPYC, Intel Xeon).", "r²SCAN relaxation, 128 runs (168 atoms): 144 to 1,282 s each on 16 vCPUs (AMD EPYC, Intel Xeon).", "HSE06 single point, 4 runs (168 atoms): 447 to 1,241 s each on 16 vCPUs (AMD EPYC, Intel Xeon)."]}